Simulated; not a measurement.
{"formula": "Ba3BiO", "space_group": "Pm-3m", "property": "Bader charges", "method": {"name": "r²SCAN+rVV10, with Bader's analysis of the density", "program": "our DFT code", "known_error": "In our tests on over 100 crystals, our DFT code's and VASP's mean charges of an element differed by 0.01 e in the median, and by about 0.3 e at most, in perchlorates, where our DFT code's match a calculation with all the electrons."}, "notes": ["A Bader charge is not an oxidation state: in a salt it's usually smaller, and in an alloy it also counts how the atoms share the space.", "Our own script averages the atoms' charges, and gives any maximum of the density on a bond between two like atoms of a non-metal or metalloid to those atoms.", "Electrons between the atoms, as in an electride, count as an atom's unless the density has a maximum there.", "The values leave out spin–orbit coupling."], "values": {"mean_charges_e": {"Ba": 1.14, "Bi": -1.92, "O": -1.5}, "mean_basin_volumes_Å3": {"Ba": 29.0, "Bi": 55.7, "O": 15.8}}, "structure": {"cell": {"a": 5.412}, "sites": [["Ba", "3c", 0, 0.5, 0.5], ["Bi", "1a", 0, 0, 0], ["O", "1b", 0.5, 0.5, 0.5]], "relaxed_in": "r²SCAN+rVV10", "starting_structure": "a calculated one from the Alexandria database"}, "ground_state": {"method": "r²SCAN+rVV10", "program": "our DFT code", "energy_above_hull_meV_per_atom": 25, "magnetic_order": "none"}, "run_times": {"this_property": ["Our DFT code, r²SCAN+rVV10 single point with Bader charges (5 atoms, 9×9×9 k-mesh): 10 s on 4 vCPUs (AMD EPYC)."]}}